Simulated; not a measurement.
{"formula": "ScRe2", "space_group": "P6_3/mmc", "property": "surface energy and work function", "of": {"face": "(0 0 0 1)", "terminations": ["Re, with Sc at 0.53 Å beneath it as cut", "Sc, with 3 Re at 1.61 Å beneath it as cut"]}, "method": {"name": "r²SCAN on a slab", "program": "dft", "known_error": "In our r²SCAN tests, work functions were 0.2 eV too low on average and up to 0.7 (37 faces of 16 crystals), and five elements' mean surface energies within 21% of measurement; compounds' are untested."}, "notes": ["The surface stress is rough: in our test on one face of a metal, it went from 0.8 to 1.9 N/m with the mesh and the thickness.", "The cut breaks 37.5 Sc–Re (3.05 to 3.09 Å), 12.5 Re–Re (2.65 Å) and 12.5 Sc–Sc (3.22 Å) bonds per nm², for the two new faces together.", "The slab's two sides differ, so its energy and stress are their means, and any pair of numbers is in the order of the terminations.", "The slab is bare and stoichiometric. A learned potential (PET-OMat) chose its cut and starting positions, from which r²SCAN relaxed it, with its middle held. A reconstruction may have been missed, and no other thickness was tried.", "The values leave out spin–orbit coupling."], "values": {"mean_surface_energy_J_per_m2": 2.77, "work_function_eV": [3.31, 2.56], "mean_tensile_surface_stress_averaged_over_directions_N_per_m": 2.5, "outer_atoms_move_out_from_slab_middle_A": [{"Re": -0.27}, {"Sc": -0.2}]}, "structure": {"cell": {"a": 5.267, "c": 8.557}, "sites": [["Sc", "4f", "1/3", "2/3", 0.0622], ["Re", "2a", 0, 0, 0], ["Re", "6h", 0.8283, 0.6566, 0.25]], "relaxed_in": "r²SCAN", "starting_structure": "a measured one from the Crystallography Open Database", "slab": {"atoms": 24, "thickness_A": 17.1, "surface_cell": {"a": 5.27, "b": 5.27, "gamma": 120.0}}}, "ground_state": {"method": "r²SCAN", "program": "dft", "energy_above_hull_meV_per_atom": 0, "magnetic_order": "none"}, "notes_on_the_results": {"notes": ["Another cut of this face gives 2.71 J/m²."]}, "run_times": {"this_property": ["The learned potential PET-OMat, first guess at the structure, which DFT may not use (12 atoms): 8 s on 4 vCPUs (AMD EPYC).", "The learned potential PET-OMat, screening and relaxations of candidate slabs, 3 runs (at most 112 atoms): from 59 s (1 face) to 2.9 min (12 faces) on 16 vCPUs, summing to 5.0 min.", "r²SCAN relaxation in a fixed cell, 5 runs (cell with vacuum): from 19 s (24 atoms, 49 k-points, 6 steps) to 3.5 min (72 atoms, 16 k-points, 7 steps) on 16 vCPUs, summing to 7.7 min.", "r²SCAN single point, 9 runs: from 15 s (24 atoms, 121 k-points, cell with vacuum) to 2.0 min (72 atoms, 36 k-points, cell with vacuum) on 16 vCPUs, summing to 9.6 min.", "r²SCAN single point (12 atoms, 968 k-points): 27 s on 4 vCPUs (Intel Xeon).", "Together these used 6.0 vCPU-hours.", "These runs were for 5 cuts of its faces together."]}}